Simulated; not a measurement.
{"formula": "Sr5Bi3", "space_group": "P6_3/mcm", "property": "Bader charges", "method": {"name": "r²SCAN+rVV10, with Bader's analysis of the density", "program": "our DFT code", "known_error": "In our tests on over 100 crystals, our DFT code's and VASP's mean charges of an element differed by 0.01 e in the median, and by about 0.3 e at most, in perchlorates, where our DFT code's match a calculation with all the electrons."}, "notes": ["Sites are numbered by element in the order of the structure's list, and are given only where an element's atoms differ by 0.05 e or more.", "A Bader charge is not an oxidation state: in a salt it's usually smaller, and in an alloy it also counts how the atoms share the space.", "Our own script averages the atoms' charges, and gives any maximum of the density on a bond between two like atoms of a non-metal or metalloid to those atoms.", "Electrons between the atoms, as in an electride, count as an atom's unless the density has a maximum there.", "The values leave out spin–orbit coupling.", "The remaining notes are on the crystal's structure and ground state.", "r²SCAN+rVV10 can give a metal moments that are too large, or that the real one lacks, and can choose the wrong order."], "caution": "The crystal's structure or ground state is in some doubt; see the notes after the results.", "values": {"mean_charges_e": {"Sr": 1.29, "Bi": -2.06}, "charges_of_unlike_sites_e": {"Sr1": 1.33, "Sr2": 1.26}, "mean_basin_volumes_Å3": {"Sr": 23.9, "Bi": 58.5}, "electrons_outside_the_atoms_per_formula_unit": 0.29}, "structure": {"cell": {"a": 9.672, "c": 7.479}, "sites": [["Sr", "4d", "1/3", "2/3", 0], ["Sr", "6g", 0.2518, 0, 0.25], ["Bi", "6g", 0.6097, 0, 0.25]], "relaxed_in": "r²SCAN+rVV10", "starting_structure": "a calculated one from the Materials Project"}, "ground_state": {"method": "r²SCAN+rVV10", "program": "our DFT code", "energy_above_hull_meV_per_atom": 0, "magnetic_order": "ferromagnetic", "kind_of_order_is_decided_in_this_method": false}, "notes_on_the_results": {"notes": ["The density has maxima away from the nuclei, whose 0.29 electrons per formula unit belong to no atom.", "The basins leave out 3% of the cell, where the density is under 0.001 electrons per bohr³ or belongs to no atom.", "The remaining notes are on the crystal's structure and ground state.", "The magnetic order is undecided, since a rougher run with opposed spins, which are slight within the atomic spheres, ended near or below parallel spins and wasn't followed up."]}, "run_times": {"this_property": ["Our DFT code, r²SCAN+rVV10 single point with Bader charges (16 atoms, 175 k-points, spin-polarised): 49 s on 16 vCPUs (AMD EPYC)."]}}